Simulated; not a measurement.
{"formula": "IrGa2Al6", "space_group": "P-62m", "property": "plasma frequency and Fermi velocity", "method": {"name": "r²SCAN", "program": "The DFT code and BoltzTraP2 26.3.1", "known_error": "In our tests on 28 metals, its plasma frequencies missed the measured ones by 13% in the median and were mostly too high, most of all in the magnets Fe and FeSn, at 1.7 and 2.6 times the measured."}, "notes": ["BoltzTraP2 interpolated the bands from 248 irreducible k-points. The sums over the Fermi surface are at 300 K, without spin–orbit coupling. The plasma frequency is Drude's, unscreened. All electrons are taken to have one mean free path λ, which isn't calculated. Correlations that make electrons heavier are left out."], "structure": {"cell": {"a": 6.894, "c": 3.595}, "sites": [["Ir", "1a", 0, 0, 0], ["Ga", "2d", "1/3", "2/3", 0.5], ["Al", "3f", 0.3721, 0, 0], ["Al", "3g", 0.7409, 0, 0.5]], "relaxed_in": "r²SCAN", "starting_structure": "a calculated one from the Alexandria database"}, "values": {"plasma_frequency_eV": 6.58, "rms_fermi_velocity_1e5_m_per_s": 10.5, "resistivity_times_mean_free_path_1e-16_ohm_m2": 12.4, "lowest_plasma_frequency_eV": 5.17, "highest_plasma_frequency_eV": 8.74, "resistivity_times_mean_free_path_along_best_axis_1e-16_ohm_m2": 7.3, "resistivity_times_mean_free_path_along_worst_axis_1e-16_ohm_m2": 19.2}, "ground_state": {"method": "r²SCAN", "program": "dft", "energy_above_hull_meV_per_atom": 63, "magnetic_order": "none"}, "notes_on_the_results": {"notes": ["The plasma frequency is 5.17 eV in the ab plane and 8.74 along c, with a root mean square of 6.58. On their own k-mesh, these sums have 0.25 states per eV and atom at the Fermi level.", "The resistivity times λ is 19.2 × 10⁻¹⁶ Ω m² in the ab plane and 7.30 along c, with a harmonic mean of 12.4.", "The remaining notes are on the crystal's structure and ground state.", "The crystal's relaxation began in space group Amm2 with 9 atoms in the primitive cell, and ended within 0.03 Å of the higher symmetry of space group P-62m."]}, "run_times": {"this_property": ["r²SCAN single point with band energies (9 atoms, 288 k-points, bands at 100 k-points): 25 s on 4 vCPUs (Intel Xeon).", "r²SCAN single point with band energies, 2 runs (9 atoms, 288 k-points): 16 s (bands at 320 k-points) and 17 s (bands at 248 k-points) on 16 vCPUs (Intel Xeon).", "BoltzTraP2, band interpolation and Boltzmann transport, 2 runs (9 atoms, 7 bands): 13 s (248 irreducible k-points) and 15 s (100 irreducible k-points) on 4 vCPUs (Intel Xeon).", "Together these used 12 vCPU-minutes."]}}